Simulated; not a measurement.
{"formula": "C5H4CdN10", "space_group": "P-1", "property": "Bader charges", "method": {"name": "r²SCAN+rVV10, with Bader's analysis of the density", "program": "our DFT code", "known_error": "In our tests on over 100 crystals, our DFT code's and VASP's mean charges of an element differed by 0.01 e in the median, and by about 0.3 e at most, in perchlorates, where our DFT code's match a calculation with all the electrons."}, "notes": ["Sites are numbered by element in the order of the structure's list, and are given only where an element's atoms differ by 0.05 e or more.", "A Bader charge is not an oxidation state: in a salt it's usually smaller, and in an alloy it also counts how the atoms share the space.", "Our own script averages the atoms' charges, and gives any maximum of the density on a bond between two like atoms of a non-metal or metalloid to those atoms.", "The remaining notes are on the crystal's structure and ground state.", "r²SCAN makes azides too stable beside N₂. So an azide can seem stable though the real one would release energy by giving off N₂.", "The gap in r²SCAN+rVV10 is typically 20 to 30% too narrow, by our tests."], "caution": "The crystal's structure or ground state is in some doubt; see the notes after the results.", "values": {"mean_charges_e": {"Cd": 1.31, "C": 0.75, "N": -0.56, "H": 0.15}, "charges_of_unlike_sites_e": {"C1": 0.42, "C2": 1.58, "C3": 0.04, "C4": 0.6, "C5": 1.08, "N1": -1.26, "N2": -0.95, "N3": -1.31, "N4": -0.72, "N5": -0.49, "N6": -0.2, "N7": -0.44, "N8": 0.01, "N9": -0.21, "N10": -0.08, "H1": 0.19, "H2": 0.14, "H3": 0.13, "H4": 0.16}, "mean_basin_volumes_Å3": {"Cd": 15.1, "C": 8.4, "N": 14.1, "H": 5.7}}, "structure": {"cell": {"a": 3.58, "b": 11.206, "c": 11.719, "alpha": 73.2, "beta": 80.84, "gamma": 88.84}, "sites": [["Cd", "2i", 0.1639, -0.0034, 0.1381], ["C", "2i", 0.1098, 0.3712, 0.3778], ["C", "2i", 0.0908, 0.2305, 0.2599], ["C", "2i", 0.017, 0.5407, 0.7145], ["C", "2i", 0.0865, 0.5732, 0.8168], ["C", "2i", 0.291, 0.0703, 0.3788], ["N", "2i", 0.0373, 0.6863, 0.8301], ["N", "2i", 0.1641, 0.2566, 0.3625], ["N", "2i", 0.1717, 0.1108, 0.271], ["N", "2i", 0.2922, 0.154, 0.4389], ["N", "2i", 0.2693, 0.8928, 0.9829], ["N", "2i", 0.316, 0.7823, 0.027], ["N", "2i", 0.3743, 0.1277, 0.7696], ["N", "2i", 0.3693, 0.6798, 0.0703], ["N", "2i", 0.4525, 0.2259, 0.6944], ["N", "2i", 0.5345, 0.3198, 0.6224], ["H", "2i", 0.1756, 0.3839, 0.4605], ["H", "2i", 0.0639, 0.4472, 0.708], ["H", "2i", 0.1893, 0.5035, 0.8896], ["H", "2i", 0.3828, 0.9762, 0.4142]], "relaxed_in": "r²SCAN+rVV10", "starting_structure": "a measured one from the Crystallography Open Database"}, "ground_state": {"method": "r²SCAN+rVV10", "program": "our DFT code", "energy_above_hull_meV_per_atom": 318, "magnetic_order": "none"}, "notes_on_the_results": {"notes": ["The remaining notes are on the crystal's structure and ground state.", "The crystal's relaxation moved far from the starting structure.", "Its volume ends 6% smaller than in the measured structure from which it began. The calculation leaves out thermal and zero-point expansion."]}, "run_times": {"this_property": ["Our DFT code, r²SCAN+rVV10 single point with Bader charges (40 atoms, 96 k-points): 32 s on 16 vCPUs (AMD EPYC)."]}}